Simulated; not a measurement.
{"formula": "Co2B", "space_group": "I4/mcm", "property": "relaxed structure and ground state", "method": {"name": "MS2", "program": "VASP 6.6.1", "in_general": "The crystal is relaxed with density functional theory in VASP, a plane-wave PAW code, using MS2, a meta-GGA functional, with spin. DFT starts from a learned potential's guess (PET-MAD or PET-OMat) where that lies near the starting structure, and from the starting structure too where the guess goes far. A few collinear magnetic orders are tried wherever a moment survives, and the relaxation keeps the starting symmetry unless such an order lowers it. All this is at 0 K, for perfectly ordered crystals, without zero-point energy, spin–orbit coupling, a Hubbard U or long-range dispersion forces. VASP gives the energies, forces and stresses, and our own optimiser moves the atoms and the cell, with the stress corrected for the finite cutoff. In our tests, runs on one structure settled in states up to 0.17 eV per atom apart, and volumes were up to 8% too small.", "caveats": ["In our tests on magnetic metals, MS2's runs in VASP on one structure settled in states up to 0.17 eV per atom apart."]}, "structure": {"cell": {"a": 4.886, "c": 4.32}, "sites": [["Co", "8h", 0.1703, 0.6703, 0], ["B", "4a", 0, 0, 0.25]], "relaxed_in": "MS2", "starting_structure": "a measured one from the Crystallography Open Database", "before_relaxation": {"space_group": "I4/mcm", "cell": {"a": 5.016, "c": 4.22}, "sites": [["Co", "8h", 0.1663, 0.6663, 0], ["B", "4a", 0, 0, 0.25]]}}, "values": {"volume_Å3_per_atom": 8.59, "density_g_per_cm3": 8.29, "formation_energy_eV_per_atom": -0.094, "band_gap_eV": 0.0, "magnetic_order": "ferromagnetic", "net_spin_moment_μB_per_formula_unit": 2.52, "largest_atomic_spin_moment_μB": 1.31}, "measured": ["Measured at an unlisted temperature: a = 5.016 Å and c = 4.220 Å (Anisotropy in single-crystal refractory compounds, Proceedings of an international symposium 1, 3, 1968; COD 1511063). The relaxed volume is 2.9% smaller. In the measured cell, the relaxed fractional coordinates put every atom within 0.03 Å of its measured place."], "notes_on_the_results": {"notes": ["Relaxed Co₂B: space group I4/mcm, 6 atoms in the primitive cell, 8.59 Å³ per atom, 8.29 g/cm³", "Neighbours: Co has 4 B at 2.11 Å and 11 Co at 2.35 to 2.73 Å. B has 8 Co at 2.11 Å and 2 B at 2.16 Å.", "Formation energy: −0.094 eV per atom, from ferromagnetic fcc Co (space group Fm-3m, not its usual form) and α-rhombohedral B (space group R-3m).", "Magnetism: ferromagnetic, with a net moment of 2.52 μB per formula unit (μ₀M = 1.140 T). The moments within atomic spheres, whose radii are about 0.4 of each atom's shortest bond and so grow with it, are Co 1.31, B −0.05 μB.", "This is the lowest state found from ten collinear starts. On the structure relaxed from parallel spins, rougher runs with fewer k-points give the states these energies in meV per Co, by the share of Co–Co pairs that are opposed: parallel, 0; none at 2.35 Å, half at 2.42 Å, half at 2.56 Å and none at 2.73 Å (0.8 to 1.2 μB on Co), +52; none at 2.35 Å, half at 2.42 Å, none at 2.56 Å and half at 2.73 Å (1.0 μB on Co), +55; none at 2.35 Å, none at 2.42 Å, all at 2.56 Å and all at 2.73 Å (0.9 μB on Co), +58; all at 2.35 Å, none at 2.42 Å, half at 2.56 Å and half at 2.73 Å, +109. With each relaxed and with the full k-points, the best other state lies 30 meV per Co higher. The list leaves out further states, from +81 up.", "Band gap (MS2): none, so it is a metal. The density of states at the Fermi level, averaged over about 0.1 eV, is 0.36 per eV per atom. Its spin polarisation is 1%, in favour of the minority spin."]}, "run_times": {"this_calculation": ["VASP, MS2 single point, 11 runs: from 83 s (6 atoms, 8×8×8 k-mesh, light settings) to 25 min (12 atoms, 256 k-points, spin-polarised, light settings) on 4 vCPUs, summing to 2.0 h.", "VASP, MS2 single point, 2 runs (spin-polarised): 17 min (12 atoms, 432 k-points) and 17 min (24 atoms, 128 k-points, light settings) on 16 vCPUs (AMD EPYC).", "The learned potential PET-OMat, finite-difference Hessian to precondition DFT's relaxation, 7 runs: from 7 s to 13 s (both of those: 6 atoms) on 4 vCPUs, summing to 63 s.", "VASP, MS2 relaxation, 7 runs (spin-polarised): from 8.0 min (6 atoms, 360 k-points, 4 steps) to 3.1 h (6 atoms, 360 k-points, 9 steps) on 16 vCPUs (AMD EPYC), summing to 7.0 h.", "VASP, MS2 single point with band energies (6 atoms, 864 k-points, bands at 216 k-points, spin-polarised): 7.8 min on 16 vCPUs (AMD EPYC).", "Together these used 131 vCPU-hours."]}}